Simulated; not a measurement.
{"formula": "AgIn6Sn3", "space_group": "P2_1/m", "property": "Mössbauer parameters", "of": {"nucleus": "119Sn"}, "method": {"name": "r²SCAN", "program": "dft", "known_error": "In our tests its isomer shifts missed 27 measured ones by 0.12 mm/s on average, and its splittings were typically a quarter off, and too large for tin(II)."}, "notes": ["The parameters are for atoms at rest. Velocities are for the γ ray of 23.87 keV. The splitting has the sign of eQVzz, for the excited level's tabulated quadrupole moment Q of −132 mb (Stone, IAEA, INDC(NDS)-0833, 2021). A site's number counts its element's sites in the structure's order.", "The isomer shift is against CaSnO₃ or SnO₂, from the density at the nucleus by a straight line that is fitted to the measured shifts of 27 sites. How well it ranks similar crystals hasn't been tested.", "Spin–orbit coupling is left out, which can move the gradients at and beside In and Sn. In our tests it moved some heavy elements' by next to nothing, and Bi's in Bi₂Se₃ by over half.", "The remaining notes are on the crystal's structure and ground state.", "r²SCAN puts grey tin, the reference for Sn, about 0.1 eV per atom too far below white tin, the metal (against the real difference in Mehl et al., arXiv:2010.07168). So a metal's formation energy can be about 0.1 eV too high for each Sn atom, as our fit to measured intermetallics also finds, with a wide scatter. That changes its energy above the hull only where elemental Sn is a competing phase."], "caution": "The crystal's structure or ground state is in some doubt; see the notes after the results.", "values": {"sites": {"Sn1": {"isomer_shift_mm_per_s": 2.42, "quadrupole_splitting_mm_per_s": 0.57, "Vzz_1e21_V_per_m2": -6.44, "asymmetry": 0.61, "Vzz_axis": "along b"}, "Sn2": {"isomer_shift_mm_per_s": 2.54, "quadrupole_splitting_mm_per_s": 0.32, "Vzz_1e21_V_per_m2": -3.81, "asymmetry": 0.05, "Vzz_axis": "along a (towards a neighbouring In)"}, "Sn3": {"isomer_shift_mm_per_s": 2.59, "quadrupole_splitting_mm_per_s": -0.45, "Vzz_1e21_V_per_m2": 5.3, "asymmetry": 0.4, "Vzz_axis": "towards a neighbouring In"}}, "mean_isomer_shift_mm_per_s": 2.52}, "structure": {"cell": {"a": 10.498, "b": 4.365, "c": 12.446, "beta": 111.99}, "sites": [["Ag", "2e", 0.2211, 0.25, 0.088], ["In", "2e", -0.0114, 0.25, 0.583], ["In", "2e", 0.3749, 0.25, 0.4162], ["In", "2e", 0.4939, 0.25, 0.0945], ["In", "2e", 0.6045, 0.25, 0.7573], ["In", "2e", 0.7799, 0.25, 0.082], ["In", "2e", 0.9595, 0.25, 0.8953], ["Sn", "2e", 0.0734, 0.25, 0.2762], ["Sn", "2e", 0.2954, 0.25, 0.7413], ["Sn", "2e", 0.6734, 0.25, 0.4182]], "relaxed_in": "r²SCAN", "starting_structure": "a calculated one from the Alexandria database"}, "ground_state": {"method": "r²SCAN", "program": "dft", "energy_above_hull_meV_per_atom": 70, "magnetic_order": "none"}, "notes_on_the_results": {"notes": ["At Sn1, a coarser mesh of k-points changes the quadrupole splitting by 0.04 mm/s.", "At Sn2, a coarser mesh of k-points changes the quadrupole splitting by 0.04 mm/s.", "By Löwdin's projections, Sn1's valence shell holds 1.41 s and 2.57 p electrons, of which the p orbital along the axis of Vzz holds 0.88 electrons, and the two across it 0.84 each on average; Sn2's valence shell holds 1.50 s and 2.45 p electrons, of which the p orbital along the axis of Vzz holds 0.86 electrons, and the two across it 0.80 each on average; Sn3's valence shell holds 1.52 s and 2.38 p electrons, of which the p orbital along the axis of Vzz holds 0.76 electrons, and the two across it 0.81 each on average. These counts move charge from anions to cations, so they compare only between sites with like neighbours, and to about 0.03 electron. In our tests an imbalance of under 0.2 electron followed the gradient poorly. In a few test crystals an s electron was worth about +3.6 mm/s of shift, and a p electron −0.4.", "The remaining notes are on the crystal's structure and ground state.", "The crystal's relaxation moved far from the starting structure."]}, "run_times": {"this_property": ["r²SCAN single point with electric field gradients, 2 runs (20 atoms): 12 s (168 k-points) and 55 s (360 k-points) on 16 vCPUs.", "r²SCAN single point (20 atoms, 168 k-points): 72 s on 16 vCPUs (Intel Xeon).", "Together these used 37 vCPU-minutes."]}}